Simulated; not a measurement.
{"formula": "ScAl3", "space_group": "Pm-3m", "property": "the elastic constants, and the bulk, shear and Young's moduli", "method": {"name": "small strains, starting from the crystal as relaxed in SCAN", "program": "VASP 6.6.1", "run_in": "SCAN", "as_run": ["VASP strained the relaxed crystal, in SCAN."], "in_general": "The cell is strained slightly along each independent direction, its atoms are relaxed, and the elastic constants are read from the stresses, in the ground state's own method and magnetic order. The moduli are Hill's means for a dense polycrystal at 0 K. They say how a perfect crystal gives at first, and nothing of when it yields or breaks. Our DFT code, VASP or ABINIT gives the forces and stresses, and our own scripts fit the constants to them. Outside our DFT code they also relax the atoms, and they correct VASP's stress for its cutoff."}, "notes": ["VASP strained the relaxed crystal, in SCAN."], "structure": {"cell": {"a": 4.08}, "sites": [["Sc", "1a", 0, 0, 0], ["Al", "3c", 0, 0.5, 0.5]], "relaxed_in": "SCAN", "starting_structure": "a calculated one from the Materials Project"}, "values": {"bulk_modulus_in_GPa": 93, "shear_modulus_in_GPa": 75, "Young's_modulus_in_GPa": 176}, "notes_on_the_results": {"notes": ["Elastic constants in GPa (atoms relaxed under strains of about 2%): C₁₁ = 195, C₁₂ = 42.2, C₄₄ = 73.2.", "A polycrystal, by Hill's mean: bulk modulus 93.2 GPa, shear modulus 74.5 GPa, Young's modulus 176 GPa, Poisson's ratio 0.18."]}, "run_times": {"this_calculation": ["The learned potential PET-OMat, finite-difference Hessian to precondition DFT's relaxation, 2 runs (4 atoms): 1 s each on 4 vCPUs (AMD EPYC).", "VASP, SCAN relaxation in a fixed cell for the elastic constants, 2 runs (4 atoms, 18×18×18 k-mesh, 1 step): 3.5 to 3.7 min each on 16 vCPUs (AMD EPYC).", "Together these used 1.9 vCPU-hours."]}}